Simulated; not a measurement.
{"formula": "Dy", "space_group": "P6_3/mmc", "property": "sound speeds, the Debye temperature, and rough estimates of the thermal conductivity", "method": {"name": "Christoffel's equation for sound, starting from the crystal as relaxed in revTPSS", "program": "VASP 6.6.1", "run_in": "revTPSS", "by_quantity": ["Debye temperature, longitudinal speed of sound, transverse speed of sound: revTPSS, from the elastic constants"], "in_general": "The elastic constants, from strained cells in the ground state's own method, give the speeds and the Debye temperature. Cahill's model gives the conductivity of a glass, and Slack's formula a rough one for the crystal, with no scattering calculated and the anharmonicity guessed from Poisson's ratio. In our test on 51 measured crystals, with r²SCAN's elastic constants, Slack's was typically off by a factor of 2.6, either way. The ground state's own program gives the stresses. Our own scripts fit the elastic constants to them, and apply the published formulas.", "caveats": ["Our PAW files hold the 4f electrons of Dy in the core, as those of a trivalent ion, so its 4f moments and levels are left out unless a method treats that shell by name."]}, "structure": {"cell": {"a": 3.561, "c": 5.554}, "sites": [["Dy", "2c", "1/3", "2/3", 0.25]], "relaxed_in": "revTPSS", "starting_structure": "a measured one from the Crystallography Open Database"}, "values": {"longitudinal_sound_speed_of_a_polycrystal_in_km/s": 2.95, "shear_sound_speed_of_a_polycrystal_in_km/s": 1.73, "Debye_mean_of_the_sound_speeds_in_km/s": 1.92, "highest_sound_speed_in_any_direction_in_km/s": 3.18, "lowest_sound_speed_in_any_direction_in_km/s": 1.71, "acoustic_impedance_of_a_polycrystal_in_MRayl": 26.1, "Debye_temperature_from_the_elastic_constants_in_K": 183, "least_lattice_thermal_conductivity_at_300_K_by_Cahill's_model_in_W/(m_K)": 0.36, "lattice_thermal_conductivity_at_300_K_by_Slack's_formula_in_W/(m_K)": null}, "notes_on_the_results": {"notes": ["Sound, from the elastic constants by VASP's revTPSS: in a polycrystal 2.95 km/s lengthwise and 1.73 in shear, from a bulk modulus of 41.6 GPa, a shear modulus of 26.6 GPa and a density of 8.85 g/cm³. Its acoustic impedance is 26.1 MRayl.", "The three waves' speeds in km/s are 2.87, 1.73 and 1.71 along a; 3.18, 1.71 and 1.71 along c. Over all directions they range from 1.71 to 3.18.", "Debye temperature: 183 K, from a mean speed of 1.92 km/s, which is over the single crystal's directions and weights the slowest waves most.", "Cahill's model gives 0.36 W/(m K) at 300 K for the conductivity that its lattice would have as a glass, which is roughly the least that it could have.", "In revTPSS it is a metal, whose electrons carry and scatter heat, so Slack's estimate is left out."]}, "run_times": {"this_calculation": ["The learned potential PET-OMat, finite-difference Hessian to precondition DFT's relaxation, 4 runs (2 atoms): 1 to 9 s each on 4 vCPUs (AMD EPYC), summing to 20 s.", "VASP, revTPSS relaxation in a fixed cell for the elastic constants, 2 runs (2 atoms, 7,935 k-points, 1 step): 42 to 56 s each on 16 vCPUs.", "VASP, revTPSS relaxation in a fixed cell for the elastic constants, 2 runs (2 atoms, 7,935 k-points, 3 steps): 5.8 to 7.0 min each on 32 vCPUs.", "Together these used 7.3 vCPU-hours."]}}